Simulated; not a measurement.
{"material": "monolayer Bi₂Te₃ on Re(10-10)", "family": "contacts to monolayer semiconductors", "design": {"channel": "Bi2Te3", "contact": "Re", "face": "(10-10)"}, "system": "monolayer Bi₂Te₃ on Re(10-10)", "channel": "Bi₂Te₃", "contact": "Re", "contact_structure": "hcp", "contact_face": "(10-10)", "method": "One unstrained sheet on a slab of the contact, relaxed in r²SCAN+rVV10 by our DFT code, with 0.1 eV of Gaussian smearing, from a structure that the learned potential PET-MAD had chosen and relaxed. The Fermi level and the electrostatic potential are from r²SCAN+rVV10 single points in our DFT code. The work of separation is from r²SCAN+rVV10 single points on the whole and its two parts, in our DFT code. The free sheet's HSE06 band edges, from our DFT code, with spin–orbit shifts from HSE06 runs with and without the coupling in our DFT code, are placed by the electrostatic potential at the sheet's innermost atoms. The values are the cells' weighted mean. The check against measurements used spin–orbit shifts from r²SCAN+rVV10 in VASP, and wasn't repeated with the shifts that are used here.", "check_against_measurements": {"summary": "Against published spectra of 18 monolayers on clean conductors (such as those of Bruix et al.), hole barriers were 0.20 eV off (root mean square, and 0.64 at worst), and the change from one channel to another 0.13 eV off, while three monolayer transistors' electron barriers (Xing et al. and Liu et al.) were 0.16 to 0.63 eV under the calculated ones. The change from one contact to another is much less sure: in those spectra it was 0.23 eV off, no better than predicting no change (0.20), and in devices, mostly of thicker flakes that were calculated as one sheet, it was 0.34 eV off against 0.42, a gain that rests on one laboratory's series, with only 5 of 14 large calculated changes measured at half their size or more. One more measured contact gave no result, as its relaxation didn't settle. A later comparison, with one spectrum each of MoSSe, WSSe, PtTe₂, phosphorene, arsenene and PbI₂ (such as that of Sakano et al.), was worse: their hole barriers were 0.38 eV off (0.73 for phosphorene), and a change of channel 0.41 eV, against 0.73 for predicting none. Beyond those, only the dichalcogenides of Mo and W, PtSe₂, InSe and GaSe were compared. The other properties, the metallic compounds and most of the other contacts weren't.", "properties": {"electron barrier": {"bar": "missed, with an error of 0.23 eV in a change of contact in spectra, against 0.20 for predicting no change, though it met the bar in devices and, over all the spectra, for a change of channel", "least_change_taken_as_resolved": "0.45 eV"}, "hole barrier": {"bar": "missed, with an error of 0.23 eV in a change of contact in spectra, against 0.20 for predicting no change, though it met the bar in devices and, over all the spectra, for a change of channel", "least_change_taken_as_resolved": "0.45 eV"}}, "failed": {"a barrier's change between two contacts, against spectra": "an error in a change of 0.23 eV, against a bar of 0.40 and 0.20 for predicting no change, though it beat that against devices"}}, "limits": "This is an ideal, clean and static contact to an undoped sheet, unlike a metal that is evaporated straight onto one. The free sheet's edges are moved rigidly, which leaves out the contact's screening of the gap and the mixing of their states. Barriers read from transistors can be far lower. Only pure Fe, Co and Ni have spin, and no charge density wave is looked for, though a contact's free top layer can relax into one. The sheet can shift one thin slab's work function by up to about 0.3 eV.", "caution": "Some of these results are doubtful; see the notes after them.", "definitions": "The electron barrier is the sheet's conduction edge less the Fermi level, and the hole barrier the Fermi level less its valence edge. The spacing is between the two facing planes of atoms. The work of separation parts the two without letting either relax.", "free_sheet": {"structure": "quintuple layer", "lattice_A": [4.372, 4.372], "ionisation_energy_eV": 5.577, "electron_affinity_eV": 5.139}, "values": {"electron_barrier_eV": -0.676, "hole_barrier_eV": 1.114, "work_function_of_slab_underside_eV": 4.844, "vacuum_level_change_on_adding_sheet_eV": -0.27, "rigid_work_of_separation_J_per_m2": 3.428, "spacing_between_outer_planes_A": 1.908}, "cells": [{"contact_thickness": "8 planes", "contact_strains": [0.032, -0.018], "area_A2": 99.32, "weight": 0.5, "values": {"electron_barrier_eV": -0.707, "hole_barrier_eV": 1.145, "work_function_of_slab_underside_eV": 4.848, "vacuum_level_change_on_adding_sheet_eV": -0.301, "rigid_work_of_separation_J_per_m2": 3.387, "spacing_between_outer_planes_A": 1.933}, "largest_force_eV_per_A": 0.052, "structure_from_learned_potential": {"cell_A": [[4.372, 0.0, 0.0], [-0.0, 22.718, 0.0], [0.0, 0.0, 31.935]], "symbols": ["Bi", "Bi", "Te", "Te", "Te", "Bi", "Bi", "Te", "Te", "Te", "Bi", "Bi", "Te", "Te", "Te", "Bi", "Bi", "Te", "Te", "Te", "Bi", "Bi", "Te", "Te", "Te", "Bi", "Bi", "Te", "Te", "Te", "Re", "Re", "Re", "Re", "Re", "Re", "Re", "Re", "Re", "Re", "Re", "Re", "Re", "Re", "Re", "Re", "Re", "Re", "Re", "Re", "Re", "Re", "Re", "Re", "Re", "Re", "Re", "Re", "Re", "Re", "Re", "Re", "Re", "Re", "Re", "Re", "Re", "Re", "Re", "Re", "Re", "Re", "Re", "Re", "Re", "Re", "Re", "Re", "Re", "Re", "Re", "Re", "Re", "Re", "Re", "Re", "Re", "Re", "Re", "Re", "Re", "Re", "Re", "Re"], "positions_A": [[3.21, 15.243, 22.823], [3.288, 17.981, 19.071], [5.316, 16.48, 20.699], [3.169, 15.655, 16.674], [3.136, 17.621, 24.579], [5.285, 19.001, 22.886], [4.856, 22.368, 19.141], [7.493, 20.416, 20.943], [5.352, 18.638, 16.814], [5.467, 21.307, 24.873], [3.274, 22.746, 23.228], [3.502, 24.48, 17.196], [5.514, 24.111, 21.302], [2.198, 21.882, 16.487], [3.049, 25.36, 24.887], [5.163, 26.668, 23.244], [5.136, 28.953, 19.115], [7.447, 27.678, 20.801], [5.633, 26.933, 16.631], [5.215, 29.151, 24.935], [3.094, 30.35, 23.141], [3.207, 32.826, 19.12], [5.214, 31.438, 21.001], [3.14, 29.825, 16.668], [3.182, 32.961, 24.555], [5.377, 34.2, 22.699], [6.589, 35.442, 16.67], [7.591, 35.352, 20.632], [5.293, 32.639, 16.826], [5.319, 36.649, 24.491], [0.025, -0.012, 14.826], [-0.0, 2.804, 14.702], [0.002, 5.678, 14.738], [-0.011, 8.544, 14.728], [-0.038, 11.399, 14.769], [0.045, 14.181, 14.752], [0.024, 17.059, 14.764], [-0.041, 19.865, 14.648], [2.183, 21.278, 13.9], [2.186, 1.435, 13.964], [2.219, 4.255, 13.979], [2.161, 7.107, 13.973], [2.198, 9.953, 13.97], [2.189, 12.79, 13.901], [2.177, 15.629, 13.996], [2.208, 18.473, 13.963], [0.0, 21.298, 12.406], [0.0, 1.42, 12.406], [0.0, 4.26, 12.406], [0.0, 7.099, 12.406], [0.0, 9.939, 12.406], [0.0, 12.779, 12.406], [0.0, 15.619, 12.406], [0.0, 18.458, 12.406], [2.186, 19.878, 11.645], [2.186, 0.0, 11.645], [2.186, 2.84, 11.645], [2.186, 5.68, 11.645], [2.186, 8.519, 11.645], [2.186, 11.359, 11.645], [2.186, 14.199, 11.645], [2.186, 17.038, 11.645], [0.0, 19.878, 9.995], [0.0, 0.0, 9.995], [0.0, 2.84, 9.995], [0.0, 5.68, 9.995], [0.0, 8.519, 9.995], [0.0, 11.359, 9.995], [0.0, 14.199, 9.995], [0.0, 17.038, 9.995], [2.186, 18.458, 9.205], [2.186, 21.298, 9.205], [2.186, 1.42, 9.205], [2.186, 4.26, 9.205], [2.186, 7.099, 9.205], [2.186, 9.939, 9.205], [2.186, 12.779, 9.205], [2.186, 15.619, 9.205], [0.0, 18.458, 7.615], [0.0, 21.298, 7.615], [0.0, 1.42, 7.615], [0.0, 4.26, 7.615], [0.0, 7.099, 7.615], [0.0, 9.939, 7.615], [0.0, 12.779, 7.615], [0.0, 15.619, 7.615], [2.186, 17.038, 7.0], [2.186, 19.878, 7.0], [2.186, 0.0, 7.0], [2.186, 2.84, 7.0], [2.186, 5.68, 7.0], [2.186, 8.519, 7.0], [2.186, 11.359, 7.0], [2.186, 14.199, 7.0]]}, "structure_after_dft": {"cell_A": [[4.372, 0.0, 0.0], [-0.0, 22.718, 0.0], [0.0, 0.0, 31.935]], "symbols": ["Bi", "Bi", "Te", "Te", "Te", "Bi", "Bi", "Te", "Te", "Te", "Bi", "Bi", "Te", "Te", "Te", "Bi", "Bi", "Te", "Te", "Te", "Bi", "Bi", "Te", "Te", "Te", "Bi", "Bi", "Te", "Te", "Te", "Re", "Re", "Re", "Re", "Re", "Re", "Re", "Re", "Re", "Re", "Re", "Re", "Re", "Re", "Re", "Re", "Re", "Re", "Re", "Re", "Re", "Re", "Re", "Re", "Re", "Re", "Re", "Re", "Re", "Re", "Re", "Re", "Re", "Re", "Re", "Re", "Re", "Re", "Re", "Re", "Re", "Re", "Re", "Re", "Re", "Re", "Re", "Re", "Re", "Re", "Re", "Re", "Re", "Re", "Re", "Re", "Re", "Re", "Re", "Re", "Re", "Re", "Re", "Re"], "positions_A": [[3.277, 15.35, 22.882], [3.317, 17.923, 19.106], [5.385, 16.391, 20.666], [3.126, 15.615, 16.641], [3.277, 17.831, 24.453], [5.465, 19.137, 22.68], [5.714, 22.714, 18.757], [7.68, 20.462, 20.702], [5.374, 18.476, 16.798], [5.415, 21.447, 24.594], [3.192, 22.868, 22.915], [3.65, 24.321, 17.243], [5.397, 24.327, 21.152], [2.963, 21.195, 16.505], [3.145, 25.336, 24.76], [5.288, 26.716, 23.184], [5.234, 29.044, 19.124], [7.526, 27.705, 20.771], [5.698, 26.91, 16.594], [5.244, 29.222, 24.88], [3.124, 30.403, 23.089], [3.183, 33.028, 19.107], [5.226, 31.532, 20.949], [3.18, 29.818, 16.707], [3.184, 32.996, 24.52], [5.381, 34.318, 22.725], [6.677, 35.342, 16.686], [7.593, 35.508, 20.71], [5.248, 32.598, 16.852], [5.399, 36.715, 24.529], [0.015, 0.048, 14.788], [-0.024, 2.796, 14.728], [-0.001, 5.667, 14.764], [-0.017, 8.522, 14.718], [-0.066, 11.403, 14.78], [0.085, 14.14, 14.766], [-0.0, 17.034, 14.752], [-0.004, 19.87, 14.703], [2.128, 21.313, 13.952], [2.171, 1.423, 13.95], [2.221, 4.258, 13.97], [2.148, 7.11, 13.981], [2.187, 9.947, 13.977], [2.175, 12.775, 13.909], [2.172, 15.611, 13.993], [2.204, 18.45, 13.97], [0.0, 21.298, 12.415], [0.0, 1.42, 12.415], [0.0, 4.26, 12.415], [0.0, 7.099, 12.415], [0.0, 9.939, 12.415], [0.0, 12.779, 12.415], [0.0, 15.619, 12.415], [0.0, 18.458, 12.415], [2.186, 19.878, 11.655], [2.186, 0.0, 11.655], [2.186, 2.84, 11.655], [2.186, 5.68, 11.655], [2.186, 8.519, 11.655], [2.186, 11.359, 11.655], [2.186, 14.199, 11.655], [2.186, 17.038, 11.655], [0.0, 19.878, 10.02], [0.0, 0.0, 10.02], [0.0, 2.84, 10.02], [0.0, 5.68, 10.02], [0.0, 8.519, 10.02], [0.0, 11.359, 10.02], [0.0, 14.199, 10.02], [0.0, 17.038, 10.02], [2.186, 18.458, 9.279], [2.186, 21.298, 9.279], [2.186, 1.42, 9.279], [2.186, 4.26, 9.279], [2.186, 7.099, 9.279], [2.186, 9.939, 9.279], [2.186, 12.779, 9.279], [2.186, 15.619, 9.279], [0.0, 18.458, 7.667], [0.0, 21.298, 7.667], [0.0, 1.42, 7.667], [0.0, 4.26, 7.667], [0.0, 7.099, 7.667], [0.0, 9.939, 7.667], [0.0, 12.779, 7.667], [0.0, 15.619, 7.667], [2.186, 17.038, 7.039], [2.186, 19.878, 7.039], [2.186, 0.0, 7.039], [2.186, 2.84, 7.039], [2.186, 5.68, 7.039], [2.186, 8.519, 7.039], [2.186, 11.359, 7.039], [2.186, 14.199, 7.039]]}}, {"contact_thickness": "10 planes", "contact_strains": [0.032, -0.018], "area_A2": 99.32, "weight": 0.5, "values": {"electron_barrier_eV": -0.644, "hole_barrier_eV": 1.082, "work_function_of_slab_underside_eV": 4.841, "vacuum_level_change_on_adding_sheet_eV": -0.24, "rigid_work_of_separation_J_per_m2": 3.469, "spacing_between_outer_planes_A": 1.884}, "largest_force_eV_per_A": 0.027, "structure_from_learned_potential": {"cell_A": [[4.372, 0.0, 0.0], [-0.0, 22.718, 0.0], [0.0, 0.0, 34.271]], "symbols": ["Bi", "Bi", "Te", "Te", "Te", "Bi", "Bi", "Te", "Te", "Te", "Bi", "Bi", "Te", "Te", "Te", "Bi", "Bi", "Te", "Te", "Te", "Bi", "Bi", "Te", "Te", "Te", "Bi", "Bi", "Te", "Te", "Te", "Re", "Re", "Re", "Re", "Re", "Re", "Re", "Re", "Re", "Re", "Re", "Re", "Re", "Re", "Re", "Re", "Re", "Re", "Re", "Re", "Re", "Re", "Re", "Re", "Re", "Re", "Re", "Re", "Re", "Re", "Re", "Re", "Re", "Re", "Re", "Re", "Re", "Re", "Re", "Re", "Re", "Re", "Re", "Re", "Re", "Re", "Re", "Re", "Re", "Re", "Re", "Re", "Re", "Re", "Re", "Re", "Re", "Re", "Re", "Re", "Re", "Re", "Re", "Re", "Re", "Re", "Re", "Re", "Re", "Re", "Re", "Re", "Re", "Re", "Re", "Re", "Re", "Re", "Re", "Re"], "positions_A": [[3.38, 4.088, 25.198], [3.418, 6.857, 21.529], [5.485, 5.251, 22.965], [3.286, 4.258, 19.104], [3.304, 6.493, 26.904], [5.474, 7.859, 25.191], [5.197, 11.27, 21.382], [7.707, 9.335, 23.261], [5.493, 7.182, 19.096], [5.64, 10.112, 27.19], [3.459, 11.62, 25.574], [3.387, 13.02, 19.551], [5.658, 13.006, 23.637], [2.675, 10.05, 18.905], [3.228, 14.18, 27.272], [5.323, 15.47, 25.58], [5.27, 17.684, 21.409], [7.602, 16.56, 23.249], [5.629, 15.546, 18.984], [5.438, 18.026, 27.155], [3.301, 19.212, 25.36], [3.295, 21.778, 21.383], [5.379, 20.294, 23.193], [3.158, 18.449, 19.085], [3.375, 21.838, 26.804], [5.557, 23.052, 24.949], [6.688, 24.064, 19.012], [7.759, 24.277, 22.911], [5.403, 21.197, 19.09], [5.506, 25.472, 26.811], [-0.007, 0.036, 17.134], [0.039, 2.818, 17.12], [0.021, 5.676, 17.132], [-0.058, 8.536, 17.097], [0.038, 11.38, 17.179], [-0.013, 14.153, 17.075], [-0.019, 17.022, 17.12], [-0.047, 19.874, 17.086], [2.199, 21.308, 16.358], [2.191, 1.423, 16.283], [2.189, 4.262, 16.384], [2.207, 7.112, 16.349], [2.15, 9.957, 16.291], [2.188, 12.786, 16.34], [2.215, 15.607, 16.35], [2.138, 18.451, 16.346], [0.0, 21.298, 14.786], [0.0, 1.42, 14.786], [0.0, 4.26, 14.786], [0.0, 7.099, 14.786], [0.0, 9.939, 14.786], [0.0, 12.779, 14.786], [0.0, 15.619, 14.786], [0.0, 18.458, 14.786], [2.186, 19.878, 14.008], [2.186, 0.0, 14.008], [2.186, 2.84, 14.008], [2.186, 5.68, 14.008], [2.186, 8.519, 14.008], [2.186, 11.359, 14.008], [2.186, 14.199, 14.008], [2.186, 17.038, 14.008], [0.0, 19.878, 12.38], [0.0, 0.0, 12.38], [0.0, 2.84, 12.38], [0.0, 5.68, 12.38], [0.0, 8.519, 12.38], [0.0, 11.359, 12.38], [0.0, 14.199, 12.38], [0.0, 17.038, 12.38], [2.186, 18.458, 11.628], [2.186, 21.298, 11.628], [2.186, 1.42, 11.628], [2.186, 4.26, 11.628], [2.186, 7.099, 11.628], [2.186, 9.939, 11.628], [2.186, 12.779, 11.628], [2.186, 15.619, 11.628], [0.0, 18.458, 10.001], [0.0, 21.298, 10.001], [0.0, 1.42, 10.001], [0.0, 4.26, 10.001], [0.0, 7.099, 10.001], [0.0, 9.939, 10.001], [0.0, 12.779, 10.001], [0.0, 15.619, 10.001], [2.186, 17.038, 9.205], [2.186, 19.878, 9.205], [2.186, 0.0, 9.205], [2.186, 2.84, 9.205], [2.186, 5.68, 9.205], [2.186, 8.519, 9.205], [2.186, 11.359, 9.205], [2.186, 14.199, 9.205], [0.0, 17.038, 7.615], [0.0, 19.878, 7.615], [0.0, 0.0, 7.615], [0.0, 2.84, 7.615], [0.0, 5.68, 7.615], [0.0, 8.519, 7.615], [0.0, 11.359, 7.615], [0.0, 14.199, 7.615], [2.186, 15.619, 7.0], [2.186, 18.458, 7.0], [2.186, 21.298, 7.0], [2.186, 1.42, 7.0], [2.186, 4.26, 7.0], [2.186, 7.099, 7.0], [2.186, 9.939, 7.0], [2.186, 12.779, 7.0]]}, "structure_after_dft": {"cell_A": [[4.372, 0.0, 0.0], [-0.0, 22.718, 0.0], [0.0, 0.0, 34.271]], "symbols": ["Bi", "Bi", "Te", "Te", "Te", "Bi", "Bi", "Te", "Te", "Te", "Bi", "Bi", "Te", "Te", "Te", "Bi", "Bi", "Te", "Te", "Te", "Bi", "Bi", "Te", "Te", "Te", "Bi", "Bi", "Te", "Te", "Te", "Re", "Re", "Re", "Re", "Re", "Re", "Re", "Re", "Re", "Re", "Re", "Re", "Re", "Re", "Re", "Re", "Re", "Re", "Re", "Re", "Re", "Re", "Re", "Re", "Re", "Re", "Re", "Re", "Re", "Re", "Re", "Re", "Re", "Re", "Re", "Re", "Re", "Re", "Re", "Re", "Re", "Re", "Re", "Re", "Re", "Re", "Re", "Re", "Re", "Re", "Re", "Re", "Re", "Re", "Re", "Re", "Re", "Re", "Re", "Re", "Re", "Re", "Re", "Re", "Re", "Re", "Re", "Re", "Re", "Re", "Re", "Re", "Re", "Re", "Re", "Re", "Re", "Re", "Re", "Re"], "positions_A": [[3.372, 4.467, 25.481], [3.384, 6.873, 21.592], [5.43, 5.399, 23.149], [3.0, 4.231, 18.926], [3.448, 6.99, 26.996], [5.632, 8.217, 25.169], [5.746, 11.472, 21.181], [7.855, 9.423, 23.113], [5.369, 7.114, 19.152], [5.621, 10.632, 26.901], [3.404, 12.04, 25.188], [3.665, 12.959, 19.563], [5.619, 13.413, 23.334], [2.949, 9.849, 18.86], [3.326, 14.397, 27.072], [5.424, 15.831, 25.494], [5.396, 18.212, 21.586], [7.729, 16.754, 23.172], [5.754, 15.59, 18.924], [5.352, 18.365, 26.994], [3.17, 19.575, 25.157], [3.02, 22.826, 21.164], [5.313, 20.769, 23.094], [3.397, 18.473, 19.166], [3.181, 22.002, 26.88], [5.402, 23.398, 25.162], [5.097, 24.321, 19.557], [7.554, 24.778, 23.31], [5.801, 21.208, 18.86], [5.473, 25.75, 27.052], [-0.022, 0.038, 17.127], [-0.001, 2.804, 17.085], [-0.008, 5.666, 17.115], [-0.01, 8.509, 17.061], [0.023, 11.4, 17.127], [0.002, 14.165, 17.086], [0.01, 17.026, 17.117], [0.012, 19.867, 17.061], [2.242, 21.312, 16.301], [2.198, 1.428, 16.304], [2.141, 4.262, 16.318], [2.199, 7.098, 16.324], [2.133, 9.954, 16.3], [2.176, 12.789, 16.304], [2.234, 15.621, 16.318], [2.176, 18.456, 16.324], [0.0, 21.298, 14.766], [0.0, 1.42, 14.766], [0.0, 4.26, 14.766], [0.0, 7.099, 14.766], [0.0, 9.939, 14.766], [0.0, 12.779, 14.766], [0.0, 15.619, 14.766], [0.0, 18.458, 14.766], [2.186, 19.878, 13.999], [2.186, 0.0, 13.999], [2.186, 2.84, 13.999], [2.186, 5.68, 13.999], [2.186, 8.519, 13.999], [2.186, 11.359, 13.999], [2.186, 14.199, 13.999], [2.186, 17.038, 13.999], [0.0, 19.878, 12.393], [0.0, 0.0, 12.393], [0.0, 2.84, 12.393], [0.0, 5.68, 12.393], [0.0, 8.519, 12.393], [0.0, 11.359, 12.393], [0.0, 14.199, 12.393], [0.0, 17.038, 12.393], [2.186, 18.458, 11.636], [2.186, 21.298, 11.636], [2.186, 1.42, 11.636], [2.186, 4.26, 11.636], [2.186, 7.099, 11.636], [2.186, 9.939, 11.636], [2.186, 12.779, 11.636], [2.186, 15.619, 11.636], [0.0, 18.458, 10.007], [0.0, 21.298, 10.007], [0.0, 1.42, 10.007], [0.0, 4.26, 10.007], [0.0, 7.099, 10.007], [0.0, 9.939, 10.007], [0.0, 12.779, 10.007], [0.0, 15.619, 10.007], [2.186, 17.038, 9.268], [2.186, 19.878, 9.268], [2.186, 0.0, 9.268], [2.186, 2.84, 9.268], [2.186, 5.68, 9.268], [2.186, 8.519, 9.268], [2.186, 11.359, 9.268], [2.186, 14.199, 9.268], [0.0, 17.038, 7.661], [0.0, 19.878, 7.661], [0.0, 0.0, 7.661], [0.0, 2.84, 7.661], [0.0, 5.68, 7.661], [0.0, 8.519, 7.661], [0.0, 11.359, 7.661], [0.0, 14.199, 7.661], [2.186, 15.619, 7.025], [2.186, 18.458, 7.025], [2.186, 21.298, 7.025], [2.186, 1.42, 7.025], [2.186, 4.26, 7.025], [2.186, 7.099, 7.025], [2.186, 9.939, 7.025], [2.186, 12.779, 7.025]]}}], "notes_on_the_results": {"notes": ["a negative electron barrier means that there is none, and its size is overstated, by up to 0.79 eV, since in the slab's own method, which has no spin–orbit coupling, that band begins to fill so much later", "a bond in the sheet has changed by over 10%, so the barriers only say where the free sheet's edges would lie"]}, "run_times": ["starting structure from the learned potential PET-MAD, 2 runs (94 to 110 atoms): 93 to 120 s each on 16 vCPUs (Intel Xeon).", "r²SCAN+rVV10 relaxation in our DFT code, 3 runs (94 atoms): 5,525 to 6,216 s each on 16 vCPUs (Intel Xeon).", "r²SCAN+rVV10 single point in our DFT code, 2 runs (94 to 110 atoms): 336 to 780 s each on 60 vCPUs (AMD EPYC, Intel Xeon).", "r²SCAN+rVV10 single points on the whole and its two parts in our DFT code (94 atoms): 640 s on 16 vCPUs (AMD EPYC).", "r²SCAN+rVV10 relaxation in our DFT code, 2 runs (110 atoms): 1,006 to 3,907 s each on 60 vCPUs (AMD EPYC).", "r²SCAN+rVV10 single points on the whole and its two parts in our DFT code (110 atoms): 329 s on 60 vCPUs (AMD EPYC).", "HSE06 run on the free sheet of Bi₂Te₃ for its spin–orbit shifts, without the coupling, started from r²SCAN, in our DFT code (5 atoms): 61 s on 16 vCPUs (Intel Xeon).", "HSE06 run on the free sheet of Bi₂Te₃ for its spin–orbit shifts, with the coupling, started from r²SCAN, in our DFT code (5 atoms): 1,877 s on 16 vCPUs (Intel Xeon)."]}